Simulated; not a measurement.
{"formula": "P4S3", "space_group": "Pnma", "property": "band gap under pressure", "method": {"name": "r²SCAN+rVV10, from cells of slightly less and more volume with the shape and atoms relaxed, at 0 K", "program": "dft", "known_error": "In our tests of r²SCAN on nine mostly stiff crystals without moments, the gap's dE/d ln V was on average 1.0 eV from the measured one and its dE/dP 7 meV per GPa, though a soft crystal's error per GPa can be many times that."}, "notes": ["Its molecules, chains or layers are only weakly bound to one another, so the modulus, and any slope per GPa, is rough.", "The remaining notes are on the crystal's structure and ground state.", "In a crystal of molecules, the gap in r²SCAN+rVV10 was typically 35 to 45% narrower than by G₀W₀ in our tests."], "structure": {"cell": {"a": 10.842, "b": 9.792, "c": 6.415}, "sites": [["P", "4c", 0.0825, 0.25, 0.1072], ["P", "4c", 0.3314, 0.25, 0.6827], ["P", "8d", 0.0681, 0.635, 0.7313], ["S", "4c", 0.5254, 0.25, 0.7058], ["S", "8d", 0.1912, 0.5854, 0.9731]], "relaxed_in": "r²SCAN+rVV10", "starting_structure": "a calculated one from the Materials Project"}, "values": {"gap_slope_with_pressure_meV_per_GPa": -259, "gap_slope_with_log_volume_eV": 2.76, "least_direct_gap_slope_with_log_volume_eV": 2.49, "hydrostatic_bulk_modulus_GPa": 10.6}, "measured": ["Measured on P4S3 (α, Pnma): bulk modulus 5.9 GPa (298 K, isothermal)."], "ground_state": {"method": "r²SCAN+rVV10", "program": "dft", "energy_above_hull_meV_per_atom": 4, "band_gap_eV": 2.55, "magnetic_order": "none"}, "notes_on_the_results": {"notes": ["With 2% less and more volume (steps of 0.02 in ln V), and the shape and atoms relaxed, the pressure changes by +0.23 and −0.20 GPa, which is a bulk modulus of 10.6 GPa. Each 1% of volume changes a by 0.29%, b by 0.38% and c by 0.33%.", "The r²SCAN+rVV10 gap changes by −56 meV when squeezed and by +54 meV when stretched, so dE/d ln V is 2.76 eV and dE/dP is −259.4 meV per GPa.", "The least direct gap changes by −51 meV when squeezed and by +49 meV when stretched, so its dE/d ln V is 2.49 eV and its dE/dP is −234.5 meV per GPa."]}, "run_times": {"this_property": ["r²SCAN+rVV10 relaxation in a fixed cell, 6 runs (28 atoms, 60 k-points): from 14 s (3 steps) to 87 s (5 steps) on 16 vCPUs, summing to 3.2 min.", "r²SCAN+rVV10 single point with band energies, 3 runs (28 atoms, 16 k-points, bands at 70 k-points): 18 to 34 s each on 16 vCPUs, summing to 72 s.", "Together these used 71 vCPU-minutes."]}}